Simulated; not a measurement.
{"formula": "Ag2GeS3", "space_group": "Imm2", "property": "orbital make-up of the electronic states", "method": {"name": "r²SCAN, with Löwdin's projections of the states", "program": "our DFT code", "known_error": "In our tests on 61 crystals, our DFT code and VASP agreed within 0.05 eV on a centre and 1 point on a share nine times in ten, but another choice of orbitals often changes a share by 10 to 60% of itself, and typically moves a centre by 0.1 eV, or by 0.3 for an early metal's d and 0.7 for a metal's p."}, "notes": ["Our DFT code projects the states on free atoms' orbitals, made orthogonal by Löwdin's method, and our own script averages over energy, so counts and shares are approximate.", "A shell's centre is the mean energy of the middle 80% of its filled states, over all its element's atoms, and its marks are the means around their 10% and 90% points. Its count includes its share of the bonds, so a formally empty shell has one too.", "Energies are from the valence-band top, and states are counted down to −12 eV, or −17 for Ge 4s, Ge 4p and S 3p. A shell may have gaps between its marks, so its centre is a mean and needn't be a level. Weight in a distant band can pull a mark far out, and the centre too.", "The shares of the highest filled and the lowest empty state are means over any states that are degenerate with them. Those within 0.3 eV can differ, since a flatter band nearby can outweigh that state.", "The rest of the states lies in shells that aren't named, such as most elements' outer s, or in no orbital, as between the atoms. At the lowest empty state it is so large that the named shells are a poor description. Most metals' empty p shells aren't projected on, so their neighbours' counts and shares take in part of that weight.", "The remaining notes are on the crystal's structure and ground state.", "r²SCAN puts Cu's and Ag's filled d levels too high, so such a compound's gap is typically 0.6 to 1.1 eV too narrow, and can close."], "caution": "The crystal's structure or ground state is in some doubt; see the notes after the results.", "values": {"filled_shells": {"Ag 4d": {"electrons_per_atom": 9.8, "centre_eV": -3.49, "lower_mark_eV": -4.8, "upper_mark_eV": -1.7}, "Ge 4s": {"electrons_per_atom": 1.2, "centre_eV": -10.77, "lower_mark_eV": -15.2, "upper_mark_eV": -6.7}, "Ge 4p": {"electrons_per_atom": 2.1, "centre_eV": null, "lower_mark_eV": null, "upper_mark_eV": -2.5}, "S 3p": {"electrons_per_atom": 4.7, "centre_eV": -3.62, "lower_mark_eV": -6.4, "upper_mark_eV": -0.9}}, "shares_within_0.3_eV_of_the_valence_band_top_percent": {"S 3p": 70, "Ag 4d": 25, "Ge 4p": 2, "the rest": 3}, "shares_within_0.3_eV_of_the_conduction_band_bottom_percent": {"S 3p": 30, "Ge 4s": 20, "Ge 4p": 10, "Ag 4d": 5, "the rest": 35}, "shares_of_the_highest_filled_state_percent": {"S 3p": 74, "Ag 4d": 25, "the rest": 2}, "shares_of_the_lowest_empty_state_percent": {"Ge 4s": 21, "S 3p": 21, "Ge 4p": 9, "Ag 4d": 3, "the rest": 46}}, "structure": {"cell": {"a": 3.761, "b": 11.754, "c": 6.039}, "sites": [["Ag", "4d", 0, 0.342, 0], ["Ge", "2a", 0, 0, 0.028], ["S", "2b", 0, 0.5, 0.2902], ["S", "4d", 0, 0.1575, 0.2161]], "relaxed_in": "r²SCAN", "starting_structure": "a calculated one from the Alexandria database"}, "ground_state": {"method": "r²SCAN", "program": "our DFT code", "energy_above_hull_meV_per_atom": 28, "magnetic_order": "none"}, "notes_on_the_results": {"notes": ["Part of Ge 4p lies far down, among the s bands, which pull its lower mark down to −13.8 eV, and can pull its centre too, which comes out at −7.02 eV, so neither is given as a value.", "The remaining notes are on the crystal's structure and ground state.", "The crystal lies 28 meV per atom above another structure of this formula, one from our own calculations in space group Cc.", "Another structure of this formula, one from the Materials Project in space group Cmc2_1, lies 22 meV per atom below the crystal."]}, "run_times": {"this_property": ["Our DFT code, r²SCAN single point with density of states (6 atoms, 8×8×8 k-mesh, 16×16×16 k-mesh for the density of states): 19 s on 16 vCPUs (AMD EPYC)."]}}